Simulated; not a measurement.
{"formula": "NaAg2PSe4", "space_group": "I-42m", "property": "relaxed structure and formation energy", "method": {"name": "r²SCAN+rVV10", "program": "dft"}, "notes": ["DFT took every step of the relaxation. No distortion of lower symmetry was looked for, except any that an order of spins or orbitals brings, so the crystal may be unstable against one.", "The hull is built from a list of measured and predicted phases of these elements, in the same method. Most of those were relaxed by a learned potential and then loosely by DFT, which in a few left the potential's cell as it was.", "In our tests the cohesive energies of 22 transition metals missed by 0.4 eV per atom on average, and a compound carries its elements' errors in proportion.", "The formation energy is relative to bcc Na, fcc Ag, black P (measured enthalpies usually start from red P or else from white P, which lies higher) and trigonal Se.", "Our list of phases has no other structure of this formula, so none was compared.", "r²SCAN+rVV10 puts Cu's and Ag's filled d levels too high, so such a compound's gap is typically 0.6 to 1.1 eV too narrow, and can close."], "values": {"formation_energy_eV_per_atom": -0.373, "energy_above_hull_meV_per_atom": 32, "cohesive_energy_eV_per_atom": 3.1, "band_gap_eV": 0.84, "gap_is_direct": false, "least_direct_gap_eV": 1.22, "density_g_per_cm3": 4.89, "volume_Å3_per_atom": 24.84, "magnetic_order": "none", "dimensions_of_bonding": 3, "is_polar": false, "nearest_neighbours_Å": {"P–Se": 2.22, "Ag–Se": 2.63, "Na–Se": 3.18}, "neighbours": {"Na": "8 Se (4 at 3.18 and 4 at 3.62 Å) [distorted NaSe₈ triangular dodecahedron]", "Ag": "4 Se at 2.63 Å [AgSe₄, with angles of 97 and 138°]", "P": "4 Se at 2.22 Å", "Se": "1 P at 2.22 Å, 2 Ag at 2.63 Å and 2 Na at 3.18 and 3.62 Å"}, "lowest_mixture_of_other_formulas": [{"formula": "Na4P2Se6", "space_group": "C2/m", "share_of_atoms": 0.375, "formation_energy_eV_per_atom": -0.842, "structure_is_by_analogy": true}, {"formula": "Ag2PSe3", "space_group": "P2_12_12_1", "share_of_atoms": 0.268, "formation_energy_eV_per_atom": -0.162, "structure_is_from": "the Materials Project"}, {"formula": "Ag7PSe6", "space_group": "P2_13", "share_of_atoms": 0.25, "formation_energy_eV_per_atom": -0.146, "structure_is_from": "the Materials Project"}, {"formula": "AgSe2", "space_group": "Pa-3", "share_of_atoms": 0.107, "formation_energy_eV_per_atom": -0.088, "structure_is_by_analogy": true}], "energy_above_that_mixture_meV_per_atom": 32}, "structure": {"cell": {"a": 6.784, "c": 8.635}, "sites": [["Na", "2a", 0, 0, 0], ["Ag", "4d", 0, 0.5, 0.25], ["P", "2b", 0, 0, 0.5], ["Se", "8i", 0.1939, 0.1939, 0.3598]], "relaxed_in": "r²SCAN+rVV10", "before_relaxation": {"source": "a calculated one from the Open Quantum Materials Database", "space_group": "I-42m", "cell": {"a": 6.895, "c": 8.697}, "sites": [["Na", "2a", 0, 0, 0], ["Ag", "4d", 0, 0.5, 0.25], ["P", "2b", 0, 0, 0.5], ["Se", "8i", 0.1915, 0.1915, 0.3566]]}}, "notes_on_the_results": {"notes": ["Through its 8 Se, Na shares edges with 8 Ag and 2 P, and corners with 8 Na and 4 P. Through its 4 Se, Ag shares edges with 4 Na, and corners with 4 Ag (Ag–Se–Ag 131°) and 4 P. Through its 4 Se, P shares edges with 2 Na, and corners with 4 Na and 8 Ag.", "No moments survive from a start with parallel spins.", "The band gap is indirect, from the zone-boundary point k = (0, 0, 1) to Γ. The least direct gap lies at the zone-boundary point k = (0, 0, 1). Here k is in the reciprocal axes of the conventional cell."], "on_the_method": {"known_error": "On compounds with a large volume per atom in our tests, it missed measured formation enthalpies by 0.06 eV per atom and volumes by 1.7% on average. Its competing phases and elements may have used any of our builds. Put on one zero, their energies agreed within 0.13 meV per atom in nine of ten, but about one magnetic run in fifty ended in another state."}}, "run_times": {"relaxation_and_ground_state": ["The learned potential PET-MAD, first guess at the structure, which DFT may not use (8 atoms): 16 s on 4 vCPUs (Intel Xeon).", "r²SCAN+rVV10 single point, 4 runs (8 atoms): from 7 s (200 k-points) to 22 s (75 k-points, spin-polarised) on 4 vCPUs, summing to 66 s.", "r²SCAN+rVV10 relaxation, 3 runs (8 atoms, 75 k-points): from 14 s (2 steps) to 27 s (6 steps) on 4 vCPUs (Intel Xeon), summing to 61 s.", "r²SCAN+rVV10 single point with band energies, 2 runs (8 atoms, 5×5×5 k-mesh): 13 s (bands at 6 k-points) and 28 s (bands at 66 k-points) on 4 vCPUs (Intel Xeon).", "Together these used 12 vCPU-minutes."]}}